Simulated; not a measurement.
{"formula": "(H3O)Fe(H5O2)F5·2H2O", "space_group": "Pc", "property": "magnetic ground state among collinear orders", "method": {"name": "r²SCAN+U+rVV10 (U = 2.5 eV on Fe)", "program": "dft", "known_error": "On oxides and halides with a U in our tests, it told rightly whether a magnet has a net moment or is an antiferromagnet in 158 of 184, missed measured ordered moments by 0.3 μB on average, and gave an order to 10 of 11 that really have none. Its competing phases and elements may have used any of our builds. Put on one zero, their energies agreed within 0.13 meV per atom in nine of ten, but about one magnetic run in fifty ended in another state."}, "notes": ["The moments are spins alone, and a site's is that within a sphere whose radius is about 0.4 of its atom's shortest bond.", "A label such as F2 counts that element's sites, in the structure's order.", "In our tests on oxides, the gap in r²SCAN with a U missed measured ones by 0.5 eV on average, and was about as often too wide as too narrow."], "caution": "Some of these results are doubtful; see the notes after them.", "values": {"magnetic_order": "antiferromagnetic", "kind_of_order_is_decided_in_this_method": true, "net_moment_μB_per_formula_unit": 0.0, "site_moments_μB": {"Fe": [4.06, -4.06], "F2": [0.07, -0.07], "F3": [0.08, -0.08], "F4": [0.09, -0.09], "F5": [0.09, -0.09]}, "list_of_orders": [{"order": "the ground state's order (spins opposed in all of the Fe–Fe pairs at 3.90 Å, none at 6.74 Å and all at 7.82 Å)", "energy_meV_per_magnetic_atom": -57}, {"order": "spins opposed in all of the Fe–Fe pairs at 3.90 Å, half at 6.74 Å and none at 7.82 Å", "energy_meV_per_magnetic_atom": -57}, {"order": "spins opposed in all of the Fe–Fe pairs at 3.90 Å, half at 6.74 Å and all at 7.82 Å", "energy_meV_per_magnetic_atom": -57}, {"order": "spins opposed in all of the Fe–Fe pairs at 3.90 Å, all at 6.74 Å and all at 7.82 Å", "energy_meV_per_magnetic_atom": -57}, {"order": "parallel spins", "energy_meV_per_magnetic_atom": 0}]}, "structure": {"cell": {"a": 7.83, "b": 3.887, "c": 13.492, "beta": 108.09}, "sites": [["Fe", "2a", -0.001, 0.0083, -0.0007], ["O", "2a", 0.1473, 0.3892, 0.7829], ["O", "2a", 0.4646, 0.3211, 0.1681], ["O", "2a", 0.4979, 0.3604, 0.5058], ["O", "2a", 0.5261, 0.3165, 0.8249], ["O", "2a", 0.8448, 0.3999, 0.2152], ["H", "2a", 0.1684, 0.2315, 0.7302], ["H", "2a", 0.1676, 0.2521, 0.8478], ["H", "2a", 0.3439, 0.2098, 0.153], ["H", "2a", 0.3937, 0.2063, 0.481], ["H", "2a", 0.4758, 0.4514, 0.1051], ["H", "2a", 0.4925, 0.4792, 0.2371], ["H", "2a", 0.5166, 0.4318, 0.8877], ["H", "2a", 0.6056, 0.2143, 0.5255], ["H", "2a", 0.6459, 0.2107, 0.8427], ["H", "2a", 0.8284, 0.2588, 0.1517], ["H", "2a", 0.8293, 0.2405, 0.269], ["H", "2a", 0.9983, 0.4899, 0.7496], ["F", "2a", 0.0021, 0.4889, 0.5014], ["F", "2a", 0.1698, 0.0164, 0.1387], ["F", "2a", 0.2029, 0.0231, 0.9473], ["F", "2a", 0.799, 0.0167, 0.0534], ["F", "2a", 0.8362, 0.0145, 0.8605]], "relaxed_in": "r²SCAN+U+rVV10 (U = 2.5 eV on Fe)", "starting_structure": "a guess, made by putting other elements into another crystal's structure, and relaxing or resizing it with learned potentials"}, "ground_state": {"method": "r²SCAN+U+rVV10", "program": "dft", "energy_above_hull_meV_per_atom": 0}, "notes_on_the_results": {"notes": ["By their coarse meshes of k-points, the list's energies can be several meV off.", "Spins are opposed in all of the Fe–Fe pairs at 3.89 Å. The spins form alternating (110) layers, 3.4 Å apart. The pairs that F bridges at over 140° are Fe–F–Fe at 3.89 Å (178°), all opposed.", "This is the lowest state found from 13 collinear starts. The list's distances and energies, per Fe, are from rougher runs with fewer k-points, on the structure relaxed from parallel spins. With the two compared states relaxed and with the full k-points, this state lies 58 meV per Fe below parallel spins. The list leaves out further states, from −57 up."]}}